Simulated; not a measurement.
{"formula": "Fe", "space_group": "P6_3/mmc", "property": "magnetic moments under pressure", "method": {"name": "r²SCAN, from cells of slightly less and more volume with the shape and atoms relaxed, at 0 K", "program": "dft", "known_error": "In our tests of r²SCAN on three strongly magnetic metals, the net moment's fall with pressure was within 12% of the measured one in two of them, but three times too small in YFe₂, and in 29 crystals whose d ln m/d ln V was 1 or more, another meta-GGA found no magnetic order in half, and typically differed by a factor of two in the rest."}, "notes": ["The remaining notes are on the crystal's structure and ground state.", "r²SCAN can give a metal moments that are too large, or that the real one lacks, and can choose the wrong order."], "caution": "Some of these results are doubtful; see the notes after them.", "values": {"log_moment_slope_with_log_volume": 0.59, "hydrostatic_bulk_modulus_GPa": 147}, "measured": ["Measured: bulk modulus 169.7 GPa (hcp, equation-of-state fit extrapolated to zero pressure, X-ray diffraction compression).", "Measured: bulk modulus 160.2 GPa (ε (hcp), Vinet fit to compression data to 304 GPa, extrapolated to zero pressure, static X-ray diffraction).", "Measured: bulk modulus 165 GPa (ε, 298 K, high-pressure phase, extrapolated to zero pressure, X-ray compression)."], "structure": {"cell": {"a": 2.531, "c": 4.39}, "sites": [["Fe", "2c", "1/3", "2/3", 0.25]], "relaxed_in": "r²SCAN", "starting_structure": "a calculated one from the Materials Project"}, "ground_state": {"method": "r²SCAN", "program": "dft", "energy_above_hull_meV_per_atom": 168, "magnetic_order": "ferromagnetic"}, "notes_on_the_results": {"notes": ["With 2% less and more volume (steps of 0.02 in ln V), and the shape and atoms relaxed, in the same magnetic order, the pressure changes by +3.33 and −2.57 GPa, which is a bulk modulus of 147 GPa. Each 1% of volume changes a by 0.34% and c by 0.33%.", "The integral of the spin density's size, which is 3.00 μB per atom, changes by −0.98% when squeezed and by +1.38% when stretched, so d ln m/d ln V is 0.59. The net moment changes by −0.022 and +0.040 μB per formula unit.", "A small strain leads to a lower energy, so the structure may be unstable, and these results are for it with its symmetry kept.", "The remaining notes are on the crystal's structure and ground state.", "Another structure of this formula, a measured one (COD 9006587) in space group Im-3m, lies 168 meV per atom below the crystal."]}, "run_times": {"this_property": ["r²SCAN relaxation in a fixed cell, 7 runs (2 atoms, 10,140 k-points, spin-polarised, 1 step): 7 to 21 s each on 16 vCPUs, summing to 97 s."]}}